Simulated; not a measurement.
{"step": "Ta(N(CH3)2)(NH3)* → Ta(N(CH3)2)* + NH3*", "face": "ε-TaN(10-11)", "about": "Part of a network of reactions for the thermal atomic layer deposition of TaN on itself. The slab was cut from the crystal at rev-vdW-DF2's lattice (a = 5.210, c = 2.913 Å), and is 9.2 Å thick, with its lowest 58% of atoms held and N outermost. In rev-vdW-DF2 it had the lowest surface energy of 12 endings with the film's own formula, of 4 low-index faces that aren't polar, each in its smallest cell. In rev-vdW-DF2's tests of this slab with Cl, CO and an adatom, a finer k-mesh than the energies' moved an energy of adsorption by up to 0.02 eV (0.7%), a wider cell (where the site was the same) by 0.006 eV (0.3%), and more held layers by 0.03 eV (1.1%), where the percentages are of those energies' mean size. Vibrations are taken on a rigid slab, so by the reduced mass the stretch of a bond to one of its N, other than H's, can be a quarter or more too low. The film is taken to be this form of the crystal, though it may grow in another, or be amorphous.", "method": "Plane-wave PAW DFT in our DFT code. rev-vdW-DF2 made the structures and vibrations, from starts that learned potentials proposed, and r²SCAN+rVV10, optB88-vdW and RPBE are single points on those structures. optB88-vdW is close kin to rev-vdW-DF2, so their agreement shows little, and RPBE has no dispersion, so it binds large fragments too weakly. A star marks what is adsorbed. Each fragment is alone in its cell on a clean face, where a film that grows is crowded and rough. Energies are electronic, with no zero-point energy unless they say so. The slab is Ta48N48, with its lowest 56 atoms held, in a cell of 1.12 nm² by 27.5 Å, with a dipole correction. Its k-mesh is 2×2 shifted for structures and 3×3 shifted for energies, which are extrapolated from a Gaussian smearing of 0.2 eV. Each energy had a search for lower electronic states. rev-vdW-DF2's also tested for a magnet, and the other methods have spin only where it found one. Wavenumbers are with the slab held still, so by the reduced mass the stretch of a bond to one of its atoms is too low, by up to about half where that atom is much the lighter. Reactants and products are each at their lowest found, and apart, from runs that aren't among those timed here. Atoms count as bonded within 1.22 times the sum of their covalent radii plus 0.1 Å, and hollows of different stacking aren't told apart.", "search": "The learned potential PET-MAD began 18 scans and 40 guesses with the bonds half made, and refined the lowest, which it also tried at 24 other places. Another learned potential climbed from 32 copies of the lowest tops. DFT tried 3 of the lowest paths, and a lower one may exist. Moves between sites and conformers are taken to be faster than the step. One calculator jumped between all these structures, which is the likely cause of any warning on its trajectory's energy.", "known_errors": ["Against 15 barriers of small molecules on Ru, Rh, Ir and NiAl, derived from measurements (three are those of functionals that match molecular beams, one of them RPBE), the mean absolute error was 0.41 eV (46% of the mean size) in rev-vdW-DF2, 0.50 (55%) in r²SCAN+rVV10, 0.35 (39%) in optB88-vdW and 0.16 (18%) in RPBE. On average rev-vdW-DF2 put the 7 from the gas 0.56 eV (77%) too low, the 5 splittings on the surface 0.29 eV (31%) too low and the 3 recombinations 0.28 eV (22%) too high. In rev-vdW-DF2, 29 differences between them of over 0.2 eV (0.87 on average) were 58% off, and 86% had the right sign. So rev-vdW-DF2 missed our pass mark (0.2 eV and 25%, with differences under 50% off and 85% right in sign). RPBE met it. Trends between faces are barely tested. No measured case had a halogen, a precursor or a large ligand, or was on Mo or a silicide.", "In all 26 whole reactions that were checked against tabulated enthalpies (of metal halides, carbonyls and RuO₄), all four methods put the way from the gaseous precursor to the film too far uphill, by a mean 1.6 to 1.9 eV a molecule (47% to 57% of the mean size). Their spread doesn't show this error, and how it's shared among the steps is unknown.", "A random 162 steps were searched again on PET-MAD alone, about three times as hard and from another seed. In rev-vdW-DF2 its top was over 0.1 eV lower (about 14% of a typical barrier) in 24, and that much higher in 11. Only 10 of the lower ones were converged saddles that lead to the products, and those were at most 0.5 eV lower.", "As a test of the program alone, VASP made r²SCAN+rVV10 single points on the same structures for 1099 steps of smaller fragments without spin. Its barriers differed from our DFT code's by a mean 0.004 eV (0.6% of their mean size), and by at most 0.03."], "outcome": "The top is a saddle that was converged on DFT's forces, with a negative curvature along its mode. DFT relaxations from its two sides gave the structures before and after it. Those could stop at 0.05 eV/Å, so either may be a shelf and no true minimum.", "top_above_the_reactants_eV": {"rev-vdW-DF2": 0.75, "r²SCAN+rVV10": 0.79, "optB88-vdW": 0.76, "RPBE": 0.65, "range": "0.14 eV, 19% of their mean size (0.04 eV without RPBE)"}, "reaction_energy_eV": {"rev-vdW-DF2": -0.31, "r²SCAN+rVV10": -0.32, "optB88-vdW": -0.31, "RPBE": -0.49, "range": "0.18 eV, 50% of their mean size (0.01 eV without RPBE)", "signs": "agree"}, "rates": {"about": "By transition-state theory, at kT/h over the highest in free energy of the top and the two sides, with no tunnelling, diffusion or count of equivalent paths. Where two fragments meet, a constant is per site, and is to be multiplied by both coverages. The adsorbate's atoms vibrate harmonically on a rigid slab, with imaginary modes and those under 50 cm⁻¹ raised to that, which understates the entropy of what is loosely bound.", "°C": [200, 300, 400], "forward": {"rev-vdW-DF2_zero_point_change_to_the_top_eV": -0.02, "rev-vdW-DF2_prefactor_over_the_top_at_300_°C_per_s": "2.9e+12", "log10_rate_constant_per_s": {"rev-vdW-DF2": [4.6, 6.0, 7.0], "r²SCAN+rVV10": [4.2, 5.6, 6.7], "optB88-vdW": [4.6, 6.0, 6.9], "RPBE": [5.7, 6.9, 7.7], "range": [1.5, 1.3, 1.0], "range_without_RPBE": [0.4, 0.4, 0.3]}}, "backward": {"rev-vdW-DF2_zero_point_change_to_the_top_eV": -0.03, "rev-vdW-DF2_prefactor_over_the_top_at_300_°C_per_s": "1.2e+12", "log10_rate_constant_per_s": {"rev-vdW-DF2": [1.1, 3.0, 4.4], "r²SCAN+rVV10": [0.5, 2.6, 4.0], "optB88-vdW": [1.1, 3.0, 4.4], "RPBE": [0.3, 2.3, 3.8], "range": [0.8, 0.7, 0.6], "range_without_RPBE": [0.6, 0.4, 0.4]}}}, "in_rev-vdW-DF2": {"apart": {"Ta(N(CH3)2)(NH3)*": "Ta to 2 N and 4 Ta", "Ta(N(CH3)2)*": "Ta to 2 N and 4 Ta", "NH3*": "N to 1 Ta"}, "along_the_path": {"before": {"eV_against_the_top_on_the_structures_mesh": -0.66, "parting_Ta1–N11_Å": 2.31, "bonded": "Ta to 2 N and 4 Ta"}, "top": {"eV_against_the_top_on_the_structures_mesh": 0.0, "parting_Ta1–N11_Å": 3.23, "bonded": "Ta to 2 N and 4 Ta; N to 1 Ta"}, "after": {"eV_against_the_top_on_the_structures_mesh": -1.03, "parting_Ta1–N11_Å": 5.32, "bonded": "Ta to 2 N and 4 Ta; N to 1 Ta"}}, "at_the_top": {"bonds_to_the_slab_Å": {"Ta1–N(s)": [1.98, 2.06], "Ta1–Ta(s)": [2.85, 2.87, 3.06, 3.4], "N11–Ta(s)": [2.42]}, "own_bonds_Å": {"Ta1–N6": 2.02, "C2–N6": 1.46, "N6–C7": 1.46}, "bader_charge_e": 0.81, "bader_charges_e": {"Ta1": 1.34, "C2": 0.34, "N6": -1.19, "C7": 0.33, "N11": -1.13}, "work_function_eV": {"clean": 4.28, "with_it": 3.38}, "d_band_centre_of_the_bonded_atoms_when_clean_eV": 0.95, "largest_move_of_a_slab_atom_Å": 0.18, "wavenumbers_cm-1": "50i 36 57 83 97 114 149 159 179 195 207 248 269 282 295 517 539 586 928 1040 1064 1116 1134 1157 1235 1389 1410 1417 1430 1443 1460 1556 1578 2853 2864 2903 2911 2959 2993 3194 3338 3411", "structure_Å": "Ta1 0.00 0.00 0.99; C2 1.30 0.48 3.83; H3 2.21 0.57 3.22; H4 1.20 1.40 4.45; H5 1.45 -0.36 4.53; N6 0.14 0.26 2.99; C7 -1.10 0.16 3.76; H8 -1.96 0.01 3.09; H9 -1.06 -0.69 4.47; H10 -1.29 1.08 4.35; N11 0.78 3.08 1.57; H12 0.38 4.00 1.79; H13 1.79 3.07 1.76; H14 0.33 2.40 2.21; Ta(s) -1.71 0.28 -1.27; Ta(s) 0.30 -2.41 -0.86; Ta(s) 0.27 2.88 -0.79; N(s) 0.36 0.83 -0.87; Ta(s) 2.45 0.15 -0.49; N(s) -1.22 -1.33 0.17"}}, "run_times": ["a search for a fragment's poses with the learned potential PET-MAD (110 atoms): 1,008 s on 16 vCPUs (Intel Xeon).", "a search for a step's saddles with the learned potential PET-MAD (110 atoms): 920 s on 16 vCPUs (AMD EPYC).", "rev-vdW-DF2 search for a saddle and its ends in our DFT code, with the learned potential PET-MAD choosing the steps, 2 runs (110 atoms): 2,173 to 6,411 s each on 16 vCPUs (Intel Xeon).", "rev-vdW-DF2 relaxation of a slab in our DFT code (96 atoms): 72 s on 16 vCPUs (AMD EPYC).", "rev-vdW-DF2 single point on a slab in our DFT code, with a search for lower electronic states, 3 runs (96 to 110 atoms): 88 to 2,285 s each on 16 vCPUs (AMD EPYC, Intel Xeon).", "r²SCAN+rVV10 single point on a slab in our DFT code, with a search for lower electronic states, 2 runs (96 to 110 atoms): 280 to 305 s each on 16 vCPUs (AMD EPYC).", "optB88-vdW single point on a slab in our DFT code, with a search for lower electronic states, 2 runs (96 to 110 atoms): 127 to 392 s each on 16 vCPUs (Intel Xeon).", "RPBE single point on a slab in our DFT code, with a search for lower electronic states, 2 runs (96 to 110 atoms): 103 to 151 s each on 16 vCPUs (Intel Xeon).", "searches for saddles and their ends with a learned potential, and not DFT (110 atoms): 14 s on one shared H100.", "rev-vdW-DF2 force constants of an adsorbate by finite differences in our DFT code, 3 runs (110 atoms): 773 to 3,193 s each on 16 vCPUs (AMD EPYC, Intel Xeon)."]}